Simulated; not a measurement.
{"formula": "NbRh4In3", "space_group": "I4/mmm", "property": "orbital make-up of the electronic states", "method": {"name": "r²SCAN, with Löwdin's projections of the states", "program": "our DFT code", "known_error": "In our tests on 61 crystals, our DFT code and VASP agreed within 0.05 eV on a centre and 1 point on a share nine times in ten, but another choice of orbitals often changes a share by 10 to 60% of itself, and typically moves a centre by 0.1 eV, or by 0.3 for an early metal's d and 0.7 for a metal's p."}, "notes": ["Our DFT code projects the states on free atoms' orbitals, made orthogonal by Löwdin's method, and our own script averages over energy, so counts and shares are approximate.", "A shell's centre is the mean energy of the middle 80% of its filled states, over all its element's atoms, and its marks are the means around their 10% and 90% points. Its count includes its share of the bonds, so a formally empty shell has one too.", "Energies are from the Fermi level, and states are counted down to −12 eV, or −17 for Nb 4d, In 5s and In 5p. A shell may have gaps between its marks, so its centre is a mean and needn't be a level. Weight in a distant band can pull a mark far out, and the centre too.", "Densities of states are of both spins, and are converged to about 5%, except beside narrow peaks and in dips. Those at the Fermi level are averaged over about 0.1 eV, so beside a steep edge they take in its tail.", "The rest of the states lies in shells that aren't named, such as most elements' outer s, or in no orbital, as between the atoms. Most metals' empty p shells aren't projected on, so their neighbours' counts and shares take in part of that weight.", "These states are calculated without spin–orbit coupling, which would split In 5p."], "structure": {"cell": {"a": 4.291, "c": 14.184}, "sites": [["Nb", "2a", 0, 0, 0], ["Rh", "8g", 0, 0.5, 0.1196], ["In", "2b", 0, 0, 0.5], ["In", "4e", 0, 0, 0.2512]], "relaxed_in": "r²SCAN", "starting_structure": "a calculated one from the Alexandria database"}, "values": {"filled_shells": {"Nb 4d": {"electrons_per_atom": 3.9, "centre_eV": -3.5, "lower_mark_eV": -5.7, "upper_mark_eV": -1.0}, "Rh 4d": {"electrons_per_atom": 8.4, "centre_eV": -2.89, "lower_mark_eV": -4.7, "upper_mark_eV": -1.4}, "In 5s": {"electrons_per_atom": 1.0, "centre_eV": -7.12, "lower_mark_eV": -9.2, "upper_mark_eV": -3.4}, "In 5p": {"electrons_per_atom": 2.1, "centre_eV": -4.1, "lower_mark_eV": -7.5, "upper_mark_eV": -1.3}}, "states_at_the_fermi_level_per_eV_per_atom": 0.21, "mean_states_per_eV_per_atom_in_ranges_from_the_fermi_level": {"−1.5 to 0 eV": 0.46, "−0.3 to 0 eV": 0.15, "0 to 0.3 eV": 0.35, "0 to 1.5 eV": 0.74}, "shares_at_the_fermi_level_percent": {"Rh 4d": 57, "Nb 4d": 20, "In 5p": 16, "In 5s": 2, "the rest": 4}, "states_at_the_fermi_level_per_eV_per_atom_of_its_element": {"Nb 4d": 0.34, "Rh 4d": 0.24, "In 5s": 0.011, "In 5p": 0.09}}, "ground_state": {"method": "r²SCAN", "program": "our DFT code", "energy_above_hull_meV_per_atom": 0, "magnetic_order": "none"}, "notes_on_the_results": {"notes": ["Within 1.5 eV of the Fermi level the density of states, per eV and atom and averaged over about 0.1 eV, is highest (1.14) at +0.50 eV. Within 1.5 eV of the Fermi level it is lowest (0.14) at −0.20 eV."]}, "run_times": {"this_property": ["Our DFT code, r²SCAN single point with density of states (8 atoms, 9×9×9 k-mesh, 16×16×16 k-mesh for the density of states): 18 s on 16 vCPUs (AMD EPYC)."]}}